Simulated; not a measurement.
{"formula": "Cs2KTlCl4", "space_group": "P2/m", "property": "relaxed structure and formation energy", "method": {"name": "r²SCAN+rVV10", "program": "our DFT code"}, "notes": ["A learned potential took the relaxation's first steps, and DFT finished it. No distortion of lower symmetry was looked for, except any that an order of spins or orbitals brings, so the crystal may be unstable against one.", "The values with spin–orbit coupling rest on a further run, with no atom moved. All the others leave it out. In our tests on six compounds, our DFT code and VASP differed by 0.01 eV per atom on average in the coupling's effect on the formation energy.", "The hull is built from a list of measured and predicted phases of these elements, in the same method. Most of those were relaxed by a learned potential and then loosely by DFT, which in a few left the potential's cell as it was.", "Without spin–orbit coupling, which lowers free atoms of Tl, Pb, Bi and Po, the cohesive energy is too high.", "A label such as Cs1 counts that element's sites, in the structure's order.", "The formation energy is relative to bcc Cs, bcc K, hcp Tl and Cl₂ molecules.", "Our list of phases has no other structure of this formula, so none was compared.", "Without spin–orbit coupling, the gap in r²SCAN+rVV10 of a halide of Tl or Pb is typically about 10% too narrow.", "With spin–orbit coupling a gap in r²SCAN+rVV10 is usually too narrow, so it needn't be nearer the real one than the gap without."], "values": {"formation_energy_eV_per_atom": -2.008, "energy_above_hull_meV_per_atom": 39, "cohesive_energy_eV_per_atom": 3.27, "band_gap_eV": 4.2, "gap_is_direct": false, "least_direct_gap_eV": 4.34, "density_g_per_cm3": 3.76, "volume_Å3_per_atom": 35.98, "magnetic_order": "none", "formation_energy_with_spin_orbit_eV_per_atom": -1.985, "band_gap_with_spin_orbit_eV": 3.98, "least_direct_gap_with_spin_orbit_eV": 4.11, "dimensions_of_bonding": 3, "is_polar": false, "nearest_neighbours_Å": {"K–Cl": 3.16, "Tl–Cl": 3.21, "Cs–Cl": 3.4}, "neighbours": {"Cs1": "6 Cl at 3.40 Å [CsCl₆ octahedron, angles 85 to 95°]", "Cs2": "6 Cl (4 at 3.44 and 2 at 3.45 Å) [CsCl₆ octahedron, angles 85 to 95°]", "K": "6 Cl (2 at 3.16 and 4 at 3.17 Å) [KCl₆ octahedron, angles 86 to 94°]", "Tl": "6 Cl at 3.21 Å [TlCl₆ octahedron, angles 85 to 95°]", "Cl1": "2 K at 3.17 Å, 1 Tl at 3.21 Å and 3 Cs (1 at 3.40 and 2 at 3.44 Å)", "Cl2": "1 K at 3.16 Å, 2 Tl at 3.21 Å and 3 Cs (2 at 3.40 and 1 at 3.45 Å)"}, "lowest_mixture_of_other_formulas": [{"formula": "CsCl", "space_group": "Pm-3m", "share_of_atoms": 0.5, "formation_energy_eV_per_atom": -2.341, "structure_is_from": "the Materials Project"}, {"formula": "KCl", "space_group": "Fm-3m", "share_of_atoms": 0.25, "formation_energy_eV_per_atom": -2.288, "structure_is_from": "the Materials Project"}, {"formula": "TlCl", "space_group": "Pm-3m", "share_of_atoms": 0.25, "formation_energy_eV_per_atom": -1.214, "structure_is_from": "the Materials Project"}], "energy_above_that_mixture_meV_per_atom": 39}, "structure": {"cell": {"a": 8.077, "b": 4.647, "c": 8.118, "beta": 109.18}, "sites": [["Cs", "1a", 0, 0, 0], ["Cs", "1e", 0.5, 0.5, 0], ["K", "1f", 0, 0.5, 0.5], ["Tl", "1g", 0.5, 0, 0.5], ["Cl", "2m", 0.2368, 0, 0.7225], ["Cl", "2n", 0.2536, 0.5, 0.2751]], "relaxed_in": "r²SCAN+rVV10", "before_relaxation": {"source": "a calculated one from the Alexandria database", "space_group": "P2/m", "cell": {"a": 8.259, "b": 4.777, "c": 8.278, "beta": 109.4}, "sites": [["Cs", "1a", 0, 0, 0], ["Cs", "1e", 0.5, 0.5, 0], ["K", "1f", 0, 0.5, 0.5], ["Tl", "1g", 0.5, 0, 0.5], ["Cl", "2m", 0.2392, 0, 0.7263], ["Cl", "2n", 0.2538, 0.5, 0.2719]]}}, "notes_on_the_results": {"notes": ["Through its 6 Cl, Tl shares edges with 2 Tl. That count leaves out Cs and K.", "No moments survive from a start with parallel spins.", "The band gap is indirect, from the zone-boundary point k = (0, 0.5, 0.5) to the zone-boundary point k = (0, 0, 0.5). The least direct gap lies at the zone-boundary point k = (0, 0, 0.5). Here k is in the reciprocal axes of the conventional cell."], "on_the_method": {"known_error": "On compounds with a large volume per atom in our tests, it missed measured formation enthalpies by 0.06 eV per atom and volumes by 1.7% on average. Its competing phases and elements may have used any of our builds. Put on one zero, their energies agreed within 0.13 meV per atom in nine of ten, but about one magnetic run in fifty ended in another state."}}, "run_times": {"relaxation_and_ground_state": ["The learned potential PET-MAD, first guess at the structure, which DFT may not use (8 atoms): 16 s on 4 vCPUs (Intel Xeon).", "Our DFT code, r²SCAN+rVV10 single point, 2 runs (8 atoms): 10 s (24 k-points) and 16 s (32 k-points, spin-polarised) on 4 vCPUs (Intel Xeon).", "Our DFT code, r²SCAN+rVV10 relaxation (8 atoms, 32 k-points, 5 steps): 21 s on 4 vCPUs (Intel Xeon).", "Our DFT code, r²SCAN+rVV10 relaxation (8 atoms, 128 k-points, 2 steps): 5 s on 16 vCPUs (AMD EPYC).", "Our DFT code, r²SCAN+rVV10 single point with band energies (8 atoms, 32 k-points, bands at 96 k-points): 12 s on 16 vCPUs (Intel Xeon).", "Our DFT code, r²SCAN+rVV10 single point with band energies (8 atoms, 32 k-points, bands at 21 k-points): 14 s on 4 vCPUs (Intel Xeon).", "Our DFT code, r²SCAN+rVV10+SOC single point with band energies, 2 runs (8 atoms, 24 k-points): 5 s (bands at 13 k-points) and 5 s (with a search for the band edges over many further k-points) on 16 vCPUs (AMD EPYC).", "Together these used 12 vCPU-minutes."]}}